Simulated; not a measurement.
{"formula": "Tl2CaTa2O7", "space_group": "C2/m", "property": "relaxed structure and formation energy", "method": {"name": "r²SCAN+rVV10", "program": "our DFT code", "known_error": "On layered crystals in our tests, it missed measured formation enthalpies by 0.08 eV per atom and volumes by 1.9% on average. Its competing phases and elements may have used any of our builds. Put on one zero, their energies agreed within 0.13 meV per atom in nine of ten, but about one magnetic run in fifty ended in another state."}, "notes": ["A learned potential took the relaxation's first steps, and DFT finished it. No distortion of lower symmetry was looked for, except any that an order of spins or orbitals brings, so the crystal may be unstable against one.", "The values with spin–orbit coupling rest on a further run, with no atom moved. All the others leave it out. In our tests on six compounds, our DFT code and VASP differed by 0.01 eV per atom on average in the coupling's effect on the formation energy.", "The hull is built from a list of measured and predicted phases of these elements, in the same method. Most of those were relaxed by a learned potential and then loosely by DFT, which in a few left the potential's cell as it was.", "In our tests the cohesive energies of 22 transition metals missed by 0.4 eV per atom on average, and a compound carries its elements' errors in proportion.", "Without spin–orbit coupling, which lowers free atoms of Tl, Pb, Bi and Po, the cohesive energy is too high.", "A label such as O1 counts that element's sites, in the structure's order.", "The formation energy is relative to hcp Tl, fcc Ca, bcc Ta and O₂ molecules.", "Our list of phases has no other structure of this formula, so none was compared.", "The gap in r²SCAN+rVV10 is typically 20 to 30% too narrow, by our tests."], "values": {"formation_energy_eV_per_atom": -2.663, "energy_above_hull_meV_per_atom": 20, "cohesive_energy_eV_per_atom": 6.29, "band_gap_eV": 2.12, "gap_is_direct": false, "least_direct_gap_eV": 2.78, "density_g_per_cm3": 8.72, "volume_Å3_per_atom": 14.64, "magnetic_order": "none", "formation_energy_with_spin_orbit_eV_per_atom": -2.632, "band_gap_with_spin_orbit_eV": 2.1, "least_direct_gap_with_spin_orbit_eV": 2.75, "dimensions_of_bonding": 3, "is_polar": false, "nearest_neighbours_Å": {"Ta–O": 1.88, "Tl–O": 2.61, "Ca–O": 2.67}, "neighbours": {"Tl": "5 O at 2.61 to 3.09 Å [2 more O at 3.24 Å]", "Ca": "12 O at 2.67 to 2.79 Å [CaO₁₂ cuboctahedron]", "Ta": "6 O at 1.88 to 2.05 Å [TaO₆ octahedron, angles 83 to 98°]", "O1": "2 Ta at 2.05 Å (180° apart) and 4 Ca (2 at 2.78 and 2 at 2.79 Å)", "O2": "1 Ta at 1.88 Å and 5 Tl at 2.61 to 3.09 Å", "O3": "2 Ta at 1.96 and 2.00 Å (166° apart) and 2 Ca at 2.67 and 2.68 Å"}, "shortest_distances_of_other_pairs_Å": {"Ca–Ta": 3.44, "Tl–Tl": 3.48, "Tl–Ta": 3.58, "Ca–Ca": 3.94, "Ta–Ta": 3.94}, "lowest_mixture_of_other_formulas": [{"formula": "Ca2Ta2O7", "space_group": "P2_1", "share_of_atoms": 0.458, "formation_energy_eV_per_atom": -3.374, "structure_is_by_analogy": true}, {"formula": "TlTaO3", "space_group": "C2/c", "share_of_atoms": 0.312, "formation_energy_eV_per_atom": -2.513, "structure_is_from": "the Materials Project"}, {"formula": "Tl5TaO5", "space_group": "Cmc2_1", "share_of_atoms": 0.229, "formation_energy_eV_per_atom": -1.53, "structure_is_by_analogy": true}], "energy_above_that_mixture_meV_per_atom": 20}, "structure": {"cell": {"a": 5.579, "b": 5.558, "c": 11.537, "beta": 100.86}, "sites": [["Tl", "4i", 0.1902, 0, 0.3963], ["Ca", "2a", 0, 0, 0], ["Ta", "4i", 0.4244, 0, 0.8192], ["O", "2b", 0, 0.5, 0], ["O", "4i", 0.3732, 0, 0.6538], ["O", "8j", 0.188, 0.2512, 0.8397]], "relaxed_in": "r²SCAN+rVV10", "before_relaxation": {"source": "a calculated one from the Alexandria database", "space_group": "C2/m", "cell": {"a": 5.638, "b": 5.611, "c": 12.065, "beta": 100.3}, "sites": [["Tl", "4i", 0.1925, 0, 0.3893], ["Ca", "2a", 0, 0, 0], ["Ta", "4i", 0.4278, 0, 0.8254], ["O", "2b", 0, 0.5, 0], ["O", "4i", 0.3785, 0, 0.6654], ["O", "8j", 0.1912, 0.2513, 0.8445]]}}, "notes_on_the_results": {"notes": ["Through its 5 O, Tl shares edges with 8 Tl, and corners with 4 Tl (Tl–O–Tl 155 to 157°) and 5 Ta. Through its 12 O, Ca shares faces with 4 Ca and 8 Ta, and corners with 4 Ca. Through its 6 O, Ta shares faces with 4 Ca, and corners with 5 Tl and 5 Ta (Ta–O–Ta 166 to 180°).", "The crystal's strongest bonds, judged by their lengths, formed layers before its relaxation, and now form a three-dimensional network. A bond that joins them, Tl–O, has shortened from 3.31 to 2.95 Å.", "No moments survive from a start with parallel spins.", "The band gap is indirect, from the zone-boundary point k = (0.5, 0.5, −0.5) to Γ. The least direct gap lies at the zone-boundary point k = (0, 0, 0.5). Here k is in the reciprocal axes of the conventional cell."]}, "run_times": {"relaxation_and_ground_state": ["The learned potential PET-MAD, first guess at the structure, which DFT may not use (12 atoms): 12 s on 4 vCPUs (Intel Xeon).", "Our DFT code, r²SCAN+rVV10 single point, 2 runs (12 atoms, 48 k-points): 9 s and 18 s (spin-polarised) on 4 vCPUs (Intel Xeon).", "Our DFT code, r²SCAN+rVV10 relaxation, 2 runs (12 atoms): 9 s (48 k-points, 9 steps) and 12 s (256 k-points, 2 steps) on 16 vCPUs.", "Our DFT code, r²SCAN+rVV10 single point with band energies (12 atoms, 48 k-points, bands at 103 k-points): 9 s on 16 vCPUs (Intel Xeon).", "Our DFT code, r²SCAN+rVV10 single point with band energies (12 atoms, 48 k-points, bands at 28 k-points): 11 s on 4 vCPUs (Intel Xeon).", "Our DFT code, r²SCAN+rVV10+SOC single point with band energies (12 atoms, 48 k-points, bands at 10 k-points): 6 s on 16 vCPUs (Intel Xeon).", "Together these used 13 vCPU-minutes."]}}